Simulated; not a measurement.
{"formula": "TmCoGe2", "space_group": "Cmcm", "property": "optical response and colour of a metal", "method": {"name": "r²SCAN", "program": "our DFT code", "known_error": "In our tests on 21 metals, its reflectance near 633 nm missed the measured one by 4 percentage points in the median, but by 19 to 28 in copper, TiN and AuAl₂, and in an earlier test by 38 in VN."}, "notes": ["The spectrum is that of independent particles, without local fields or spin–orbit coupling. The free electrons' damping isn't calculated, but taken as 0.1 eV. The transitions between bands are smeared by 0.1 eV, and their lifetimes, which would smooth peaks and dips, are left out.", "A reflectance is a flat surface's at normal incidence, and the colour is that of its mirror reflection in daylight. They and ε are means over polarisations. The film is free-standing and has that mean ε, and the sunlight is AM1.5G. The sphere is far smaller than the wavelength, and a value for a range is a mean over photon energy. The dip is the lowest clear local minimum from 390 to 750 nm, and its place is only rough.", "The 4f electrons of Tm are held in the core, so every transition from or to them is missing.", "The lowest plasmon is taken as the first energy at which ε₁ rises through zero with an ε₂ under 2, or under 5 if that zero is sharp. The strongest peak of energy loss can lie far higher. Over 8 eV ε₁ often grazes zero, so the plasmon can be many eV wide, and another zero could have counted. Its energy hasn't been tested against measurement.", "The remaining notes are on the crystal's structure and ground state.", "A real form can lie above another if it is made at high pressure or temperature. DFT can also misrank two forms, as r²SCAN puts rutile above anatase, and hcp Co above bcc.", "Tm is calculated as trivalent, with its 4f electrons held in the core, so their moment and levels are left out. Its PAW file is pslibrary's, regenerated with an added f projector that was set by agreement with VASP.", "r²SCAN puts the magnetic metals Cr, Fe and Co too low in energy beside many of their compounds, so one that has been made can seem unstable, most of all where that element is among its competing phases."], "structure": {"cell": {"a": 4.06, "b": 16.468, "c": 4.076}, "sites": [["Tm", "4c", 0, 0.111, 0.25], ["Co", "4c", 0, 0.3206, 0.25], ["Ge", "4c", 0, 0.4557, 0.25], ["Ge", "4c", 0, 0.7493, 0.25]], "relaxed_in": "r²SCAN", "starting_structure": "a calculated one from the Materials Project"}, "values": {"unscreened_plasma_energy_of_free_electrons_eV": 4.79, "least_unscreened_plasma_energy_over_polarisations_eV": 2.75, "polarisation_of_plasmon_and_onset": "along c", "lowest_plasmon_eV": 17.03, "interband_onset_eV": null, "reflectance_percent": {"450 nm": 41, "550 nm": 38, "633 nm": 42, "650 nm": 43}, "permittivity_at_633_nm": {"ε1": 2.2, "ε2": 11}, "dip_in_reflectance": {"wavelength_nm": 520, "reflectance_percent": 37}, "interband_ε2": {"0.5 eV": 41, "0.75 eV": 28, "1 eV": 19, "1.25 eV": 16, "1.5 eV": 16, "2 eV": 11, "3 eV": 13, "5 eV": 11}, "colour_CIELAB": {"L*": 69, "a*": 5, "b*": -3, "C*": 5}, "sunlight_absorbed_by_an_opaque_piece_percent": 47, "daylight_through_a_10_nm_film_percent": 37, "width_of_hyperbolic_range_eV": 0.0, "absorption_of_a_small_sphere_in_water_um2_per_um3": {"400 to 700 nm": 15, "700 to 1350 nm": 8.1}, "mean_interband_ε2_from_800_to_2500_nm": 23}, "ground_state": {"method": "r²SCAN", "program": "our DFT code", "energy_above_hull_meV_per_atom": 34, "magnetic_order_without_4f_moments": "none"}, "notes_on_the_results": {"notes": ["The free electrons' plasma energy is 4.79 eV (5.1 along a, 2.8 along b and 5.9 along c). The plasmon is given for light polarised along c, where the crystal conducts best. That polarisation's ε₁ first rises through zero at 2.14 eV, but with an ε₂ of 8.8 that is too damped to count as a plasmon. The lowest zero that is sharp, or has little loss, is the plasmon at 17.03 eV.", "Up to 8 eV, the mean ε₂ of the transitions between bands has a local peak of 15 at 3.4 eV. For light polarised along c, the ε₂ of the transitions between bands is already over 1 at 0.3 eV, the lowest energy that is looked at, so no onset is given. A clear window, in which it stays under 1 just above the plasmon, is looked for only where the plasmon lies under 5 eV.", "At 633 nm, by axis, ε is 1.7 + 8.4i along a, 7.0 + 15i along b and −2.2 + 9.8i along c. Depending on the polarisation, it reflects 36% along a, 44% along b and 47% along c, a contrast of 12 points by the unrounded values.", "Between 0.5 and 5 eV, a small sphere of it in water absorbs with its most prominent peak at 2.06 eV, where its cross-section for each volume is 16 μm² per μm³ and ε is −0.93 + 9.3i for the polarisation that absorbs most. By 5 eV that cross-section has risen further, to 43. The sphere's plasmon needs ε₁ near −3.5 and a small ε₂.", "From 3.48 eV to 5.03 eV, ε₁ is negative for one polarisation and positive for another, and that is the widest of several such stretches. But to count as hyperbolic it has to be larger in size than ε₂ in both, and no such range is 0.05 eV wide. Within that stretch it comes nearest at 4.24 eV, where ε is 3.7 + 12i along a, −2.3 + 11i along b and 0.41 + 12i along c.", "The remaining notes are on the crystal's structure and ground state.", "Another structure of this formula, one from Alexandria in space group Immm, lies 25 meV per atom below the crystal."]}, "run_times": {"this_property": ["Our DFT code, r²SCAN single point with independent-particle optics (8 atoms, 540 k-points, 61 empty bands): 43 min on 4 vCPUs (AMD EPYC)."]}}